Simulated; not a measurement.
{"material": "amorphous SiO₂/largely crystalline HfO₂ with an oxide layer of 75% Ag and 25% Ti", "family": "dipole layers between amorphous silica and largely crystalline hafnia", "design": {"dopant": "Ag", "codopant": "Ti", "share": 25}, "added_cations_1e14_per_cm2": {"Ag": 5.44, "Ti": 1.81}, "method": "Learned potentials made this structure. NEP89 quenched the two films, and PET-MAD relaxed them, and then, with every mass set to 25 u, melted the middle of the stack at 5000 K, held it at 3200 K for 4.5 ps, cooled it to 1400 K in 9 ps and then to 100 K, and relaxed it. r²SCAN at 500 eV (PAW, Γ point, dipole correction) then relaxed it for up to 12 steps, towards 0.12 eV/Å. Atoms tagged 0 stayed where the potentials put them, and those tagged 2 moved as one body. The undoped stacks' and crystalline oxides' values were calculated beforehand in the DFT code, with the same PAW files. A threshold shift is the vacuum step of a blank, which is the same stack with a layer of HfO₂, less this stack's.", "check_against_measurements": "This method missed its check: for six elements, differences between mean shifts were 0.32 V off, where 0.25 was allowed and predicting no change gives 0.44. That supports a large change's direction, and not its size. The other quantities are unchecked. No measured shift was compared for Ag. Measured with Ti alone, in other stacks: about +0.25 V for 1 nm of its oxide (Maeng et al., Applied Physics Letters 96, 082905, 2010).", "limits": "There is no silicon channel, gate metal or fixed charge, and the layer was put at the interface by hand. The potentials have no explicit long-range electrostatics. PET-MAD's energies favour large dipoles more than r²SCAN's do, so it probably exaggerates differences between layers. The slab's free faces can set its gap. The melt's height is fixed by an assumed volume for each oxide, which the added thickness mostly repeats.", "note": "This is one small glass. Its step scatters from glass to glass by 0.6 to 1.2 V, depending on the layer, so only the mean of many is a prediction. A state's shares are as the DFT code divides it among the atoms, and another division would give other shares.", "zero_of_the_shifts": "The blank only adds HfO₂ to HfO₂, which should shift nothing, yet its vacuum step lies 0.26 ± 0.05 V from that of the stack with no layer, for an unknown cause. So the zero of these shifts is unsure by about that much, and those from the blank were mostly more negative than the measured ones.", "threshold_shift_of_all_cells_V": {"mean": -0.882, "standard_error": 0.079, "cells": 122, "mean_from_the_stack_with_no_layer": -0.603}, "r2SCAN": {"vacuum_step_hafnia_less_silica_eV": -0.85, "slab_gap_eV": 2.531, "highest_filled_state_shares": {"Si": 0.02, "O": 0.35, "Hf": 0.0, "Ag": 0.62, "Ti": 0.01}, "lowest_empty_state_shares": {"Si": 0.03, "O": 0.32, "Hf": 0.01, "Ag": 0.44, "Ti": 0.2}, "threshold_shift_V": -1.002, "largest_force_left_eV_per_angstrom": 0.117, "dopants": {"Ag": {"effective_coordination_number": 2.31, "oxygen_bond_angstrom": 2.196, "share_of_its_oxygens_on_Si": 0.82, "share_of_its_oxygens_on_Hf": 0.27}, "Ti": {"effective_coordination_number": 4.64, "oxygen_bond_angstrom": 1.896, "share_of_its_oxygens_on_Si": 0.56, "share_of_its_oxygens_on_Hf": 0.56}}, "Si_O_Si_bridges": 42, "oxygens_on_one_Si": 12, "O_O_bonds": 0}, "structure_from_the_learned_potentials": {"cell_angstrom": [10.5, 10.5, 29.0], "elements": "Si Si Si O O O O O Si O O O O O O O O O Si O Si O O O Si O O O O O Si O Si O O Si Si O Si Si Si O O O Si O O O Si O O Si O Si Si O O O O O O O O Si O O O Si Si O Si Si Hf O O Hf Hf O Hf O O O O O O Hf O Hf O Hf Hf O O Hf Hf O O O O Hf O O Hf O O O O Hf Hf Hf O Hf O O O O O Hf O O O O O Hf O Hf Hf O Hf O O O Hf O Hf O O O O O Hf O O O O O Ag O Ag Ag Ti O Ag O O Ag Ag O Ti", "tags": "101000110010010110110100101010110101100011110110011011010001100101011000122122212221121222221212122211121121112211112121112121221111222221211121111111111111111", "positions_angstrom": [[5.226, 9.611, 10.962], [5.356, 6.507, 6.098], [5.558, 1.596, 9.423], [4.18, 5.397, 5.937], [1.628, 4.806, 5.866], [1.114, 8.47, 8.032], [5.158, 2.599, 10.617], [4.616, 6.22, 17.897], [8.049, 5.33, 6.31], [6.78, 2.412, 8.763], [0.276, 8.489, 13.962], [6.089, 2.103, 6.246], [2.906, 4.525, 8.161], [2.083, 10.467, 12.964], [0.042, 10.028, 6.233], [0.623, 0.285, 14.998], [8.56, 6.042, 13.721], [6.75, 5.894, 5.505], [2.799, 5.58, 9.41], [5.794, 9.35, 12.439], [1.043, 8.726, 6.44], [5.3, 8.228, 10.07], [2.514, 9.02, 5.881], [9.442, 9.755, 8.566], [0.509, 1.915, 9.678], [4.476, 9.098, 7.784], [3.026, 2.295, 11.949], [7.927, 3.803, 6.818], [3.762, 10.348, 10.969], [8.487, 1.21, 7.015], [10.01, 3.881, 10.641], [6.87, 2.065, 16.127], [0.017, 8.71, 9.19], [9.975, 4.262, 12.205], [3.513, 2.834, 6.224], [1.425, 9.619, 14.188], [8.216, 2.569, 15.4], [0.571, 7.324, 5.78], [4.574, 1.642, 6.597], [4.758, 7.742, 8.618], [4.1, 3.462, 11.499], [8.114, 0.958, 18.092], [6.117, 0.238, 10.125], [4.793, 4.144, 12.79], [0.358, 5.767, 6.218], [0.948, 3.492, 9.909], [1.393, 0.901, 10.532], [5.62, 6.753, 7.681], [9.351, 6.058, 8.744], [3.598, 4.719, 10.563], [9.059, 4.881, 9.814], [4.083, 9.208, 6.203], [9.523, 2.285, 10.394], [1.245, 7.347, 11.312], [9.804, 0.37, 7.437], [9.523, 7.459, 9.452], [4.896, 7.964, 5.479], [0.142, 5.61, 7.839], [4.504, 1.344, 8.202], [8.015, 8.68, 17.836], [0.86, 8.777, 10.562], [0.369, 1.413, 8.142], [4.37, 0.25, 5.78], [9.995, 5.711, 13.014], [9.456, 5.36, 5.483], [1.481, 6.127, 10.191], [3.315, 7.041, 8.785], [2.584, 0.736, 11.645], [0.746, 1.38, 16.119], [8.207, 6.273, 7.63], [3.06, 4.377, 6.538], [7.349, 2.369, 7.227], [6.268, 7.502, 18.033], [9.818, 5.185, 23.465], [6.321, 7.992, 23.52], [7.98, 10.063, 19.436], [1.072, 9.143, 23.089], [9.82, 10.435, 23.466], [8.069, 3.893, 23.094], [8.07, 6.099, 17.76], [1.07, 7.674, 21.699], [1.068, 5.149, 21.507], [2.819, 5.186, 23.46], [2.625, 6.289, 19.644], [8.101, 3.437, 18.0], [2.82, 1.31, 21.99], [9.778, 3.763, 19.867], [8.072, 9.142, 23.094], [6.317, 2.743, 23.521], [6.319, 1.306, 21.996], [1.069, 3.894, 23.088], [8.067, 2.422, 21.707], [6.27, 0.995, 19.848], [2.821, 6.56, 21.991], [8.025, 4.852, 19.411], [4.578, 10.399, 21.508], [4.604, 8.718, 17.696], [2.821, 7.996, 23.516], [4.575, 5.15, 21.509], [4.57, 3.893, 23.091], [6.388, 6.298, 19.792], [2.836, 9.014, 19.542], [1.054, 10.042, 19.373], [8.07, 7.672, 21.704], [0.694, 5.687, 14.125], [8.23, 4.213, 15.48], [8.069, 5.146, 21.51], [2.95, 7.542, 17.997], [9.678, 7.612, 18.144], [2.925, 2.33, 18.095], [4.572, 7.674, 21.702], [9.818, 1.307, 21.993], [9.826, 7.016, 16.122], [2.15, 2.194, 16.077], [4.548, 0.995, 17.876], [2.881, 3.74, 19.663], [8.069, 10.397, 21.511], [6.324, 2.22, 18.078], [6.319, 5.184, 23.468], [9.775, 9.018, 19.663], [6.68, 6.971, 15.828], [0.987, 3.42, 18.028], [1.068, 10.399, 21.506], [9.714, 2.308, 18.407], [9.823, 7.995, 23.517], [4.566, 10.119, 19.333], [4.574, 9.143, 23.091], [1.068, 2.422, 21.699], [1.088, 4.762, 19.51], [4.563, 3.478, 17.775], [6.288, 3.738, 19.61], [9.971, 6.259, 19.644], [6.321, 6.557, 21.994], [4.57, 2.424, 21.701], [9.819, 6.558, 21.992], [6.32, 10.433, 23.47], [2.821, 10.436, 23.459], [2.056, 6.407, 16.549], [2.818, 2.746, 23.515], [6.248, 8.947, 19.573], [4.604, 4.848, 19.35], [2.693, 1.042, 19.735], [9.82, 2.745, 23.518], [1.017, 8.453, 17.902], [10.33, 6.824, 11.927], [2.348, 8.692, 15.17], [6.698, 5.007, 13.161], [0.782, 0.797, 17.683], [7.72, 1.991, 11.763], [5.951, 7.928, 14.043], [8.219, 6.024, 15.703], [8.256, 1.913, 13.938], [2.209, 4.371, 15.663], [9.769, 2.191, 16.149], [2.459, 7.56, 12.304], [3.79, 6.082, 12.89], [6.897, 0.254, 13.64], [9.944, 1.013, 19.927], [0.998, 7.228, 15.173]]}, "structure_after_r2SCAN": {"cell_angstrom": [10.5, 10.5, 29.0], "elements": "Si Si Si O O O O O Si O O O O O O O O O Si O Si O O O Si O O O O O Si O Si O O Si Si O Si Si Si O O O Si O O O Si O O Si O Si Si O O O O O O O O Si O O O Si Si O Si Si Hf O O Hf Hf O Hf O O O O O O Hf O Hf O Hf Hf O O Hf Hf O O O O Hf O O Hf O O O O Hf Hf Hf O Hf O O O O O Hf O O O O O Hf O Hf Hf O Hf O O O Hf O Hf O O O O O Hf O O O O O Ag O Ag Ag Ti O Ag O O Ag Ag O Ti", "tags": "101000110010010110110100101010110101100011110110011011010001100101011000122122212221121222221212122211121121112211112121112121221111222221211121111111111111111", "positions_angstrom": [[5.169, 9.632, 10.884], [5.356, 6.507, 6.098], [5.558, 1.588, 9.404], [4.18, 5.397, 5.937], [1.628, 4.806, 5.866], [1.114, 8.47, 8.032], [5.158, 2.609, 10.606], [4.252, 6.566, 17.554], [8.049, 5.33, 6.31], [6.78, 2.412, 8.763], [0.275, 8.56, 13.816], [6.089, 2.103, 6.246], [2.906, 4.525, 8.161], [2.19, 10.42, 13.001], [0.042, 10.028, 6.233], [0.498, 0.38, 14.848], [8.31, 6.248, 13.479], [6.75, 5.894, 5.505], [2.799, 5.583, 9.401], [5.725, 9.475, 12.368], [1.043, 8.726, 6.44], [5.292, 8.209, 10.072], [2.514, 9.02, 5.881], [9.442, 9.755, 8.566], [0.427, 1.889, 9.708], [4.476, 9.098, 7.784], [2.981, 2.251, 11.874], [7.927, 3.803, 6.818], [3.688, 10.331, 10.856], [8.487, 1.21, 7.015], [9.912, 3.834, 10.638], [6.593, 2.341, 15.79], [0.017, 8.71, 9.19], [9.79, 4.278, 12.185], [3.513, 2.834, 6.224], [1.387, 9.667, 14.212], [7.981, 2.804, 15.124], [0.571, 7.324, 5.78], [4.574, 1.642, 6.597], [4.758, 7.742, 8.618], [4.033, 3.431, 11.473], [7.803, 1.264, 17.774], [6.08, 0.211, 10.046], [4.678, 4.07, 12.812], [0.358, 5.767, 6.218], [0.883, 3.462, 9.965], [1.281, 0.858, 10.582], [5.62, 6.753, 7.681], [9.351, 6.058, 8.744], [3.598, 4.71, 10.547], [9.016, 4.864, 9.778], [4.083, 9.208, 6.203], [9.426, 2.252, 10.383], [1.217, 7.317, 11.309], [9.804, 0.37, 7.437], [9.52, 7.461, 9.441], [4.896, 7.964, 5.479], [0.142, 5.61, 7.839], [4.504, 1.344, 8.202], [7.661, 8.975, 17.537], [0.873, 8.751, 10.559], [0.369, 1.413, 8.142], [4.37, 0.25, 5.78], [9.765, 5.762, 12.928], [9.456, 5.36, 5.483], [1.486, 6.114, 10.184], [3.315, 7.041, 8.785], [2.535, 0.683, 11.622], [0.507, 1.612, 15.846], [8.207, 6.273, 7.63], [3.06, 4.377, 6.538], [7.349, 2.369, 7.227], [5.921, 7.817, 17.764], [9.49, 5.487, 23.144], [5.993, 8.294, 23.2], [7.636, 10.38, 19.122], [0.743, 9.445, 22.769], [9.492, 10.737, 23.146], [7.741, 4.194, 22.773], [7.781, 6.379, 17.491], [0.742, 7.975, 21.378], [0.74, 5.451, 21.186], [2.49, 5.487, 23.14], [2.351, 6.63, 19.365], [7.792, 3.727, 17.692], [2.492, 1.611, 21.67], [9.484, 4.095, 19.527], [7.744, 9.444, 22.773], [5.989, 3.044, 23.201], [5.991, 1.608, 21.675], [0.741, 4.195, 22.768], [7.739, 2.723, 21.387], [5.95, 1.31, 19.516], [2.492, 6.861, 21.67], [7.699, 5.124, 19.117], [4.25, 10.7, 21.188], [4.319, 9.062, 17.381], [2.493, 8.297, 23.196], [4.247, 5.451, 21.188], [4.242, 4.195, 22.77], [6.039, 6.594, 19.469], [2.518, 9.32, 19.193], [0.718, 10.34, 19.094], [7.742, 7.974, 21.384], [0.347, 5.718, 14.154], [8.009, 4.443, 15.221], [7.741, 5.448, 21.19], [2.612, 7.923, 17.635], [9.329, 7.932, 17.902], [2.598, 2.639, 17.817], [4.244, 7.975, 21.382], [9.489, 1.609, 21.673], [9.435, 7.34, 15.858], [1.882, 2.46, 15.781], [4.233, 1.32, 17.564], [2.551, 4.065, 19.35], [7.741, 10.699, 21.19], [6.004, 2.532, 17.743], [5.991, 5.485, 23.147], [9.419, 9.336, 19.382], [6.322, 7.108, 15.604], [0.688, 3.72, 17.715], [0.74, 10.7, 21.186], [9.421, 2.623, 18.106], [9.495, 8.296, 23.196], [4.244, 10.443, 19.021], [4.245, 9.445, 22.771], [0.739, 2.724, 21.379], [0.798, 5.14, 19.138], [4.212, 3.814, 17.427], [5.94, 4.046, 19.262], [9.63, 6.59, 19.386], [5.993, 6.858, 21.674], [4.242, 2.725, 21.381], [9.491, 6.86, 21.672], [5.992, 10.735, 23.149], [2.493, 10.737, 23.139], [1.484, 6.443, 16.648], [2.49, 3.047, 23.194], [5.911, 9.253, 19.304], [4.253, 5.188, 19.014], [2.389, 1.341, 19.444], [9.492, 3.046, 23.198], [0.643, 8.775, 17.632], [10.279, 6.808, 11.852], [2.154, 8.72, 15.338], [6.471, 5.197, 13.015], [0.525, 1.104, 17.428], [7.274, 2.8, 11.727], [5.666, 8.054, 13.879], [7.9, 6.241, 15.498], [8.119, 2.195, 13.641], [2.268, 4.644, 15.297], [9.515, 2.387, 15.844], [2.407, 7.489, 12.345], [3.598, 5.947, 12.997], [6.912, 0.486, 13.262], [9.62, 1.324, 19.611], [0.661, 7.278, 15.138]]}, "run_times": ["melt and quench of 2 cells with the learned potential PET-MAD, 64 runs (159 atoms): 2,038 to 5,096 s each on 4 vCPUs (AMD EPYC, Intel Xeon).", "r²SCAN relaxation, 122 runs (159 atoms): 91 to 1,051 s each on 16 vCPUs (AMD EPYC, Intel Xeon).", "HSE06 single point, 4 runs (159 atoms): 439 to 852 s each on 16 vCPUs (AMD EPYC, Intel Xeon)."]}